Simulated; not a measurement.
{"formula": "Pd4AuIn", "space_group": "C2/m", "property": "band gap", "method": {"name": "HSE06, without phonons or spin–orbit coupling", "program": "dft", "known_error": "In our tests HSE06 closed several narrow gaps, of up to 0.3 eV, and an optical one of 0.75 eV. A zero can also be false where the real crystal has a lower symmetry."}, "structure": {"cell": {"a": 4.866, "b": 8.52, "c": 4.851, "beta": 107.05}, "sites": [["Pd", "4g", 0, 0.3331, 0], ["Pd", "4h", 0, 0.1664, 0.5], ["Au", "2a", 0, 0, 0], ["In", "2d", 0, 0.5, 0.5]], "relaxed_in": "r²SCAN", "starting_structure": "a calculated one from the Alexandria database"}, "values": {"band_gap_eV": 0.0, "band_gap_with_spin_orbit_eV": null}, "ground_state": {"method": "r²SCAN", "program": "dft", "energy_above_hull_meV_per_atom": 17, "band_gap_eV": 0.0, "band_gap_with_spin_orbit_eV": 0.0, "magnetic_order": "none"}, "notes_on_the_results": {"notes": ["HSE06 with spin–orbit coupling wasn't run, since so plain a metal would have no gap with it either."]}, "run_times": {"this_property": ["HSE06 single point with band energies (6 atoms, 180 k-points, bands at 9 k-points): 34 s on 16 vCPUs (Intel Xeon)."]}}